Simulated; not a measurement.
{"formula": "TlInICl", "space_group": "R3m", "property": "refractive index and optical absorption", "method": {"name": "r²SCAN+rVV10 by independent particles, moved to HSE06's gap, without excitons, local fields, phonons or spin–orbit coupling", "program": "dft", "known_error": "In our tests on 54 crystals with direct gaps over 1.2 eV, it missed the refractive index measured below the gap by 3% on average, while Abbe numbers were about a quarter too high, and absorption near the edge was often only half the measured."}, "notes": ["If p, d or f levels of Tl and I form a band edge, spin–orbit coupling mixes them, which can shrink the spread between polarisations.", "The onsets share the error of HSE06's gap. In our tests on ten halides of Tl or Pb, HSE06 without spin–orbit coupling missed the measured gap by 0.3 eV on average, either way.", "In our tests on five halides of Tl or Pb, HSE06's gap with the coupling was 0.4 to 1.0 eV narrower than the measured one.", "The remaining notes are on the crystal's structure and ground state.", "Without spin–orbit coupling, the gap in r²SCAN+rVV10 of a halide of Tl or Pb is typically about 10% too narrow.", "With spin–orbit coupling a gap in r²SCAN+rVV10 is usually too narrow, so it needn't be nearer the real one than the gap without."], "caution": "Some of these results are doubtful; see the notes after them.", "structure": {"cell": {"a": 4.523, "c": 24.493}, "sites": [["Tl", "3a", 0, 0, 0], ["In", "3a", 0, 0, 0.1501], ["I", "3a", 0, 0, 0.5732], ["Cl", "3a", 0, 0, 0.7432]], "relaxed_in": "r²SCAN+rVV10", "starting_structure": "a calculated one from the Alexandria database"}, "values": {"refractive_index_at_long_wavelengths": 2.42, "electronic_permittivity": 5.84, "refractive_index_at_589_nm": 2.71, "refractive_index_at_589_nm_by_polarisation": {"across c": 2.56, "along c": 2.98}, "birefringence_at_long_wavelengths": 0.205, "birefringence_at_589_nm": 0.414, "abbe_number": null, "onset_of_direct_absorption_at_1_per_μm_eV": 2.22, "onset_above_band_gap_eV": 0.19, "onset_of_direct_absorption_at_10_per_μm_eV": 2.97, "direct_absorption_at_589_nm_per_μm": 0.46, "efficiency_of_an_ideal_solar_cell_0.5_μm_thick_by_direct_absorption_percent": 15.7}, "ground_state": {"method": "r²SCAN+rVV10", "program": "dft", "energy_above_hull_meV_per_atom": 86, "magnetic_order": "none"}, "notes_on_the_results": {"notes": ["Every transition is moved up by 0.28 eV, which makes the least direct gap 2.07 eV, as in HSE06. The band gap in HSE06 is 2.03 eV, and without phonons nothing is absorbed between the two.", "The transition across r²SCAN+rVV10's least direct gap, at Γ, is allowed: its Kane energy 2|p|²/m is 3.02 eV, as a mean over polarisations (0.00 across c and 9.1 along c).", "Some polarisation reaches 1 per μm at 2.09 eV, and at 2.78 eV all of them do, a spread of 0.69 eV. By axis, it is first reached at 2.78 eV across c and 2.09 eV along c.", "Up to 9 eV, the mean ε₂, smoothed by 0.1 eV, has peaks of 9.2 at 3.4 eV, 11 at 5.1 eV, 6.8 at 6.2 eV and 4.5 at 7.5 eV.", "Light of 589 nm lies above the direct gap, so the index there is the real part of a complex one, which we haven't tested and which can change fast with the wavelength. The mean index rises by 0.2482 from 656 to 486 nm, for an Abbe number of 6.9, which doesn't count, since the crystal absorbs at or near those wavelengths.", "Sunlight (AM1.5G) offers 14.0 mA/cm² above the band gap of 2.03 eV, of which a film 500 nm thick on a mirror, with no reflection at its front, absorbs 9.9. With only the radiative loss of a perfect absorber with that gap, a film's efficiency would be 15.7%.", "Spin–orbit coupling, which is left out, narrows the least direct gap by 0.17 eV, and may move the onsets by as much. The absorption at 589 nm could then be much stronger."]}, "run_times": {"this_property": ["HSE06 single point with band energies (4 atoms, 64 k-points, bands at 1 k-point): 14 s on 16 vCPUs (Intel Xeon).", "r²SCAN+rVV10 single point with independent-particle optics (4 atoms, 108 k-points, 51 bands, k·p interpolation between the k-points): 24 s on 4 vCPUs (Intel Xeon).", "r²SCAN+rVV10 single point with independent-particle optics (4 atoms, 108 k-points, 1 k-point for the optics, 9 empty bands): 18 s on 4 vCPUs (Intel Xeon).", "Together these used 6.5 vCPU-minutes."]}}